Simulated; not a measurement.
{"formula": "Sc2Fe3Si4", "space_group": "P2_1/c", "property": "relaxed structure and formation energy", "method": {"name": "r²SCAN", "program": "dft", "known_error": "On magnetic metals in our tests, it missed measured formation enthalpies by 0.08 eV per atom and volumes by 2% on average. Its competing phases and elements may have used any of our builds. Put on one zero, their energies agreed within 0.13 meV per atom in nine of ten, but about one magnetic run in fifty ended in another state."}, "notes": ["A learned potential took the relaxation's first steps, and DFT finished it. No distortion of lower symmetry was looked for, except any that an order of spins or orbitals brings, so the crystal may be unstable against one.", "The hull is built from a list of measured and predicted phases of these elements, in the same method. Most of those were relaxed by a learned potential and then loosely by DFT, which in a few left the potential's cell as it was.", "In our tests the cohesive energies of 22 transition metals missed by 0.4 eV per atom on average, and a compound carries its elements' errors in proportion.", "The states at the Fermi level are averaged over about 0.1 eV.", "A label such as Fe1 counts that element's sites, in the structure's order.", "The formation energy is relative to hcp Sc (ferromagnetic in r²SCAN, unlike the real metal; the moments lower that metal by about 40 meV per Sc atom), ferromagnetic bcc Fe and diamond Si.", "Our list of phases has no other structure of this formula, so none was compared.", "r²SCAN puts the magnetic metals Cr, Fe and Co too low in energy beside many of their compounds, so one that has been made can seem unstable, most of all where that element is among its competing phases. In our tests, the formation energies of CoSb, Co₂P, Zr₂Co, HfCo₂, FeGe, FeSi and Cr₃Si lay about 0.1 to 0.2 eV per atom above measured ones, but those of Pt's alloys with Cr or Fe (CrPt₃, FePt, FePt₃ and Fe₃Pt) lay about as far below.", "r²SCAN can give a metal moments that are too large, or that the real one lacks, and can choose the wrong order."], "caution": "Some of these results are doubtful; see the notes after them.", "values": {"formation_energy_eV_per_atom": -0.479, "energy_above_hull_meV_per_atom": 104, "cohesive_energy_eV_per_atom": 5.0, "band_gap_eV": 0.0, "states_at_fermi_level_per_eV_per_atom": 0.47, "unenhanced_sommerfeld_coefficient_mJ_per_K2_per_mol_of_atoms": 1.12, "density_g_per_cm3": 5.01, "volume_Å3_per_atom": 13.6, "magnetic_order": "antiferromagnetic", "kind_of_order_is_decided_in_this_method": true, "net_moment_μB_per_formula_unit": 0.0, "dimensions_of_bonding": 3, "is_polar": false, "nearest_neighbours_Å": {"Fe–Si": 2.33, "Sc–Si": 2.65}, "neighbours": {"Sc": "7 Si at 2.65 to 2.87 Å, 6 Fe at 2.79 to 3.28 Å and 3 Sc (1 at 3.21 and 2 at 3.34 Å)", "Fe1": "6 Si (2 at 2.33, 2 at 2.43 and 2 at 2.53 Å), 4 Fe (2 at 2.83 and 2 at 3.05 Å) and 4 Sc (2 at 2.94 and 2 at 3.10 Å)", "Fe2": "6 Si at 2.33 to 2.46 Å, 4 Sc at 2.79 to 3.28 Å and 2 Fe at 2.83 and 3.05 Å", "Si1": "5 Fe at 2.33 to 2.53 Å, 1 Si at 2.64 Å and 3 Sc (1 at 2.65, 1 at 2.69 and 1 at 2.76 Å)", "Si2": "4 Fe at 2.33 to 2.39 Å, 1 Si at 2.60 Å and 4 Sc at 2.66 to 2.87 Å"}, "lowest_mixture_of_other_formulas": [{"formula": "ScFe2Si2", "space_group": "Pbcm", "share_of_atoms": 0.556, "formation_energy_eV_per_atom": -0.567, "structure_is_from": "the Materials Project"}, {"formula": "Sc2Fe3Si5", "space_group": "P4/mnc", "share_of_atoms": 0.37, "formation_energy_eV_per_atom": -0.549, "structure_is_from": "the Materials Project"}, {"formula": "ScSi", "space_group": "Cmcm", "share_of_atoms": 0.074, "formation_energy_eV_per_atom": -0.87, "structure_is_from": "the Materials Project"}], "energy_above_that_mixture_meV_per_atom": 104}, "structure": {"cell": {"a": 6.26, "b": 6.453, "c": 6.427, "beta": 109.39}, "sites": [["Sc", "4e", 0.3105, 0.1787, 0.4453], ["Fe", "2a", 0, 0, 0], ["Fe", "4e", 0.2628, 0.6223, 0.2385], ["Si", "4e", 0.0297, 0.6499, 0.8719], ["Si", "4e", 0.3884, 0.5646, 0.6258]], "relaxed_in": "r²SCAN", "before_relaxation": {"source": "a calculated one from the Alexandria database", "space_group": "P2_1/c", "cell": {"a": 6.188, "b": 6.417, "c": 6.478, "beta": 109.59}, "sites": [["Sc", "4e", 0.3124, 0.1779, 0.4488], ["Fe", "2a", 0, 0, 0], ["Fe", "4e", 0.2624, 0.6118, 0.2403], ["Si", "4e", 0.0343, 0.6544, 0.8732], ["Si", "4e", 0.3872, 0.5689, 0.6274]]}}, "notes_on_the_results": {"notes": ["In its magnetic order, a distortion strains the crystal by up to 1.7% and shifts atoms by up to 0.08 Å, which is averaged out in the structure that is given."]}, "run_times": {"relaxation_and_ground_state": ["The learned potential PET-OMat, first guess at the structure, which DFT may not use (18 atoms): 9 s on 4 vCPUs (AMD EPYC).", "r²SCAN single point (18 atoms, 40 k-points, spin-polarised): 7.4 min on 4 vCPUs (Intel Xeon).", "r²SCAN relaxation, 6 runs (spin-polarised): from 44 s (18 atoms, 150 k-points, 4 steps) to 2.2 min (36 atoms, 81 k-points, 9 steps) on 16 vCPUs (Intel Xeon), summing to 8.2 min.", "r²SCAN single point, 36 runs: from 10 s (18 atoms, 150 k-points, light settings) to 3.6 min (18 atoms, 150 k-points, spin-polarised, light settings) on 16 vCPUs, summing to 30 min.", "r²SCAN single point with band energies (36 atoms, 176 k-points, bands at 298 k-points, spin-polarised): 4.2 min on 16 vCPUs (Intel Xeon).", "Together these used 12 vCPU-hours."]}}